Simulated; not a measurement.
{"formula": "YTa3O9", "space_group": "P1", "property": "Bader charges", "method": {"name": "r²SCAN, with Bader's analysis of the density", "program": "our DFT code", "known_error": "In our tests on over 100 crystals, our DFT code's and VASP's mean charges of an element differed by 0.01 e in the median, and by about 0.3 e at most, in perchlorates, where our DFT code's match a calculation with all the electrons."}, "notes": ["Sites are numbered by element in the order of the structure's list, and are given only where an element's atoms differ by 0.05 e or more.", "A Bader charge is not an oxidation state: in a salt it's usually smaller, and in an alloy it also counts how the atoms share the space.", "Our own script averages the atoms' charges, and gives any maximum of the density on a bond between two like atoms of a non-metal or metalloid to those atoms.", "The values leave out spin–orbit coupling.", "The remaining notes are on the crystal's structure and ground state.", "In a wide-gap oxide of Ti, V, Nb, Ta, Mo or W, the gap in r²SCAN is typically 0 to 15% below the measured edge of absorption, by our tests."], "caution": "The crystal's structure or ground state is in some doubt; see the notes after the results.", "values": {"mean_charges_e": {"Y": 2.27, "Ta": 3.07, "O": -1.27}, "charges_of_unlike_sites_e": {"O1": -1.26, "O2": -1.29, "O3": -1.29, "O4": -1.29, "O5": -1.2, "O6": -1.21, "O7": -1.2, "O8": -1.26, "O9": -1.35, "O10": -1.27, "O11": -1.36, "O12": -1.2, "O13": -1.36, "O14": -1.29, "O15": -1.38, "O16": -1.29, "O17": -1.25, "O18": -1.21}, "mean_basin_volumes_Å3": {"Y": 12.2, "Ta": 9.2, "O": 14.7}}, "structure": {"cell": {"a": 5.415, "b": 8.756, "c": 8.772, "alpha": 66.19, "beta": 72.02, "gamma": 71.57}, "sites": [["Y", "1a", 0, 0, 0], ["Y", "1a", 0.3421, 0.3256, 1.0008], ["Ta", "1a", 0.1089, 0.5557, 0.2487], ["Ta", "1a", 0.2785, 0.724, 0.7469], ["Ta", "1a", 0.4322, 0.8736, 0.2598], ["Ta", "1a", 0.5997, 0.0456, 0.7484], ["Ta", "1a", 0.7727, 0.2153, 0.2638], ["Ta", "1a", 0.9429, 0.3948, 0.7307], ["O", "1a", 0.1332, 0.5353, 0.7431], ["O", "1a", 0.0673, 0.0091, 0.2598], ["O", "1a", 0.1786, 0.6123, 0.9994], ["O", "1a", 0.238, 0.189, 0.739], ["O", "1a", 0.3239, 0.6844, 0.2572], ["O", "1a", 0.3759, 0.8032, 0.5004], ["O", "1a", 0.4893, 0.8535, 0.7583], ["O", "1a", 0.4542, 0.3811, 0.2174], ["O", "1a", 0.4352, 0.9721, 1.0018], ["O", "1a", 0.5906, 0.522, 0.7896], ["O", "1a", 0.5868, 0.0818, 0.1895], ["O", "1a", 0.6915, 0.1351, 0.5046], ["O", "1a", 0.7127, 0.206, 0.8135], ["O", "1a", 0.8184, 0.7601, 0.2082], ["O", "1a", 0.9471, 0.2728, 0.9987], ["O", "1a", 0.9603, 0.9005, 0.7839], ["O", "1a", 0.9826, 0.361, 0.2417], ["O", "1a", 0.9738, 0.469, 0.4933]], "relaxed_in": "r²SCAN", "starting_structure": "a calculated one from the Materials Project"}, "ground_state": {"method": "r²SCAN", "program": "our DFT code", "energy_above_hull_meV_per_atom": 46, "magnetic_order": "none"}, "notes_on_the_results": {"notes": ["The basins leave out 2% of the cell, where the density is under 0.001 electrons per bohr³.", "The remaining notes are on the crystal's structure and ground state.", "The crystal's relaxation moved far from the starting structure.", "Another structure of this formula, one from the Materials Project in space group P2_1/m, lies 45 meV per atom below the crystal."]}, "run_times": {"this_property": ["Our DFT code, r²SCAN single point with Bader charges (26 atoms, 120 k-points): 34 s on 16 vCPUs (AMD EPYC)."]}}